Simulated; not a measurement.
{"material": "amorphous Zr₃₆Hf₂₃Al₂₂Si₁₉ oxynitride with 37% N", "family": "amorphous high-κ oxides", "design": {"base": "Zr", "second": "Si", "second_percent": 19, "third": "Hf", "third_percent": 23, "fourth": "Al", "fourth_percent": 22, "nitrogen": 37}, "nominal_atomic_percent": {"Al": 8.48, "Hf": 8.86, "N": 22.74, "O": 38.72, "Si": 7.32, "Zr": 13.87}, "method": "The learned potential PET-MAD-S 1.6 cooled 6 melts of about 100 atoms (starting temperature 4100 to 4500 K) at 90 to 99 K/ps, with its pressure corrected to DFT's, to 45% of their starting temperature, and then to 300 K in a few ps. r²SCAN+rVV10 then relaxed each glass's atoms and volume at 0 K. Springs kept the hot anions from pairing. So fast a quench leaves more disorder than a real glass has, and the composition may really crystallise or unmix. VASP then calculated the cells in r²SCAN+rVV10 at one k-point, without spin. A cell counts as relaxed if no force is over 0.15 eV/Å. A learned potential proposes how the ions follow a strain or a field, and directions in which it slides are pinned. That can leave one cell's modulus a fifth too high. The moduli are Voigt's averages, an upper bound. Neighbours are counted within 1.32 times the cation's usual distance to its three nearest anions, and their means are over the cations. The mean bond length averages each kind of bond's median. The formation energy is from the elements' crystals and molecules, whose runs had their own cutoff and k-meshes, with no correction. The electrons' responses are plain r²SCAN's. The spectrum is of independent electrons on a finer mesh, with the empty bands raised by HSE06's shift. Tauc's line is fitted where α is 30,000 to 200,000 per cm, and no gap is given where it ends well below the cells' lowest transitions. The index is at 633 nm, from ε∞ in a finite field, with that spectrum's dispersion.", "check_against_measurements": {"summary": "Against measurements on dense films and bulk glasses of oxides and oxynitrides, this method's mean error, and its root-mean-square error in a change, were: density 1% low and 5% (45 cases); Young's modulus 18% low and 21% (29 cases); index 1% high and 3% (34 cases); dielectric constant κ 3% low and 37% (76 cases); Tauc gap 13% low and 23% (31 cases, and 1 with no value). Over amorphous materials of all sorts, they were 1% high and 2% for 50 bond lengths, and 1% high and 13% for 53 coordination numbers. No formation energy or thermal conductivity was compared.", "properties": {"density": {"bar": "met", "least_change_taken_as_resolved": "12%"}, "Young's modulus": {"bar": "missed, with an error in a change of 21% (23% among films), against a bar of 11% and 64% for predicting no change", "least_change_taken_as_resolved": "26%"}, "refractive index": {"bar": "missed, with an error in a change of 4.1% among films, against a bar of 3.5% and 19% for predicting no change", "least_change_taken_as_resolved": "7%"}, "dielectric constant κ": {"bar": "missed, with an error in a change of 37% (45% among films), against a bar of 15% and 90% for predicting no change", "least_change_taken_as_resolved": "57%"}, "Tauc gap": {"bar": "missed, with an error in a change of 23%, against a bar of 9% and 39% for predicting no change", "least_change_taken_as_resolved": "26%"}, "mean bond length": {"bar": "missed, with an error in a change of 2.7% among films, against a bar of 2% and 22% for predicting no change", "least_change_taken_as_resolved": "4%"}, "mean coordination number": {"bar": "missed, with an error in a change of 13% (15% among films), against a bar of 10% and 69% for predicting no change", "least_change_taken_as_resolved": "17%"}}}, "known_limit": "In the comparison with measurements, five of nine films with much La or Zr had a calculated κ of 1.6 to 1.8 times the measured one, though two of LaLuO₃ had a third too little. So a rise in κ that comes from adding either may not be real.", "density_g_per_cm3": {"mean": 5.615, "standard_error": 0.062, "cells": 6}, "youngs_modulus_gpa": {"mean": 146.125, "standard_error": 10.292, "cells": 6}, "refractive_index": {"mean": 2.173, "standard_error": 0.015, "cells": 4}, "static_dielectric_constant": {"mean": 16.434, "standard_error": 0.843, "cells": 4}, "tauc_gap_ev": {"mean": 3.781, "standard_error": 0.142, "cells": 4}, "mean_coordination": {"mean": 5.203, "standard_error": 0.055, "cells": 6}, "mean_bond_length_angstrom": {"mean": 2.025, "standard_error": 0.007, "cells": 6}, "formation_energy_ev_per_atom": {"mean": -2.664, "standard_error": 0.005, "cells": 6}, "reuss_lower_bound_on_youngs_modulus_gpa": 128.271, "neighbours": {"Al": {"N": {"number": 1.412, "median_distance_angstrom": 1.875}, "O": {"number": 2.882, "median_distance_angstrom": 1.807}}, "Hf": {"N": {"number": 2.472, "median_distance_angstrom": 2.158}, "O": {"number": 3.434, "median_distance_angstrom": 2.11}}, "N": {"Al": {"number": 0.526, "median_distance_angstrom": 1.875}, "Hf": {"number": 0.956, "median_distance_angstrom": 2.158}, "Si": {"number": 0.752, "median_distance_angstrom": 1.723}, "Zr": {"number": 1.416, "median_distance_angstrom": 2.17}}, "O": {"Al": {"number": 0.631, "median_distance_angstrom": 1.807}, "Hf": {"number": 0.781, "median_distance_angstrom": 2.11}, "Si": {"number": 0.313, "median_distance_angstrom": 1.658}, "Zr": {"number": 1.309, "median_distance_angstrom": 2.155}}, "Si": {"N": {"number": 2.341, "median_distance_angstrom": 1.723}, "O": {"number": 1.659, "median_distance_angstrom": 1.658}}, "Zr": {"N": {"number": 2.31, "median_distance_angstrom": 2.17}, "O": {"number": 3.631, "median_distance_angstrom": 2.155}}}, "spectrum": {"note": "Near and below the gap it includes the defect states that so fast a quench leaves.", "photon_energy_ev": [2.8, 3.3, 3.8, 4.3, 4.8, 5.3, 5.8, 6.3, 6.8], "epsilon_2": [0.0, 0.002, 0.056, 0.41, 1.234, 2.438, 3.292, 4.001, 4.332]}, "notes_on_the_results": {"remarks": ["HSE06's highest filled and lowest empty levels at Γ, which may be a defect's, lie 3.52, 4.12, 3.87, 3.35 eV apart in the cells. It puts the six levels on each side of the gap 0.91 eV further apart, on average, than r²SCAN does.", "Tauc's line is fitted to the cells' mean r²SCAN spectrum of independent electrons, raised by that much, where α is 30,000 to 200,000 cm⁻¹. α first reaches 10,000 cm⁻¹ at 4.00 eV and 100,000 cm⁻¹ at 4.75 eV.", "The cells' own indices are 2.174, 2.178, 2.134, 2.206, and those cells' mean density is 5.540 g/cm³."]}, "run_times": ["melt and quench on the learned potential PET-MAD-S 1.6 (with VASP's single points, to correct its pressure), 6 runs (96 to 104 atoms): 5,432 to 6,965 s each on 4 vCPUs (AMD EPYC).", "r²SCAN+rVV10 relaxation in VASP, 6 runs (96 to 104 atoms): 386 to 757 s each on 16 vCPUs (AMD EPYC).", "r²SCAN response to a field in VASP, 4 runs (96 to 101 atoms): 1,363 to 2,137 s each on 16 vCPUs (AMD EPYC, Intel Xeon).", "r²SCAN+rVV10 force constants in VASP, 4 runs (96 to 101 atoms): 455 to 682 s each on 16 vCPUs (AMD EPYC, Intel Xeon).", "r²SCAN+rVV10 elastic constants in VASP, 6 runs (96 to 104 atoms): 708 to 1,159 s each on 16 vCPUs (AMD EPYC, Intel Xeon).", "HSE06 levels in VASP, 4 runs (96 to 101 atoms): 198 to 301 s each on 16 vCPUs (AMD EPYC, Intel Xeon).", "r²SCAN optical spectrum in VASP, 4 runs (96 to 101 atoms): 498 to 830 s each on 16 vCPUs (AMD EPYC, Intel Xeon)."]}